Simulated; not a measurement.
{"formula": "WMoSe4", "space_group": "P-3m1", "property": "Bader charges", "method": {"name": "r²SCAN+rVV10, with Bader's analysis of the density", "program": "our DFT code", "known_error": "In our tests on over 100 crystals, our DFT code's and VASP's mean charges of an element differed by 0.01 e in the median, and by about 0.3 e at most, in perchlorates, where our DFT code's match a calculation with all the electrons."}, "notes": ["Sites are numbered by element in the order of the structure's list, and are given only where an element's atoms differ by 0.05 e or more.", "A Bader charge is not an oxidation state: in a salt it's usually smaller, and in an alloy it also counts how the atoms share the space.", "Our own script averages the atoms' charges, and gives any maximum of the density on a bond between two like atoms of a non-metal or metalloid to those atoms.", "The values leave out spin–orbit coupling."], "caution": "The crystal's structure or ground state is in some doubt; see the notes after the results.", "structure": {"cell": {"a": 3.303, "c": 26.241}, "sites": [["W", "2d", "1/3", "2/3", 0.1252], ["Mo", "2d", "1/3", "2/3", 0.6247], ["Se", "2d", "1/3", "2/3", 0.3121], ["Se", "2d", "1/3", "2/3", 0.4384], ["Se", "2d", "1/3", "2/3", 0.8113], ["Se", "2d", "1/3", "2/3", 0.9382]], "relaxed_in": "r²SCAN+rVV10", "starting_structure": "a calculated one from the Alexandria database"}, "values": {"mean_charges_e": {"W": 1.17, "Mo": 1.06, "Se": -0.56}, "charges_of_unlike_sites_e": {"Se1": -0.53, "Se2": -0.53, "Se3": -0.58, "Se4": -0.59}, "mean_basin_volumes_Å3": {"W": 14.2, "Mo": 13.8, "Se": 24.0}}, "ground_state": {"method": "r²SCAN+rVV10", "program": "our DFT code", "energy_above_hull_meV_per_atom": 1, "magnetic_order": "none"}, "notes_on_the_results": {"notes": ["The remaining notes are on the crystal's structure and ground state.", "At its size, the gap in r²SCAN+rVV10 is typically 20 to 40% too narrow, by our tests, and can be under half the real one."]}, "run_times": {"this_property": ["Our DFT code, r²SCAN+rVV10 single point with Bader charges (12 atoms, 225 k-points): 41 s on 4 vCPUs (AMD EPYC)."]}}